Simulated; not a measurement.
{"formula": "C3H14Cl5N", "space_group": "Cc", "property": "Bader charges", "method": {"name": "r²SCAN+rVV10, with Bader's analysis of the density", "program": "our DFT code", "known_error": "In our tests on over 100 crystals, our DFT code's and VASP's mean charges of an element differed by 0.01 e in the median, and by about 0.3 e at most, in perchlorates, where our DFT code's match a calculation with all the electrons."}, "notes": ["Sites are numbered by element in the order of the structure's list, and are given only where an element's atoms differ by 0.05 e or more.", "A Bader charge is not an oxidation state: in a salt it's usually smaller, and in an alloy it also counts how the atoms share the space.", "Our own script averages the atoms' charges, and gives any maximum of the density on a bond between two like atoms of a non-metal or metalloid to those atoms.", "The remaining notes are on the crystal's structure and ground state.", "In a crystal of molecules, the gap in r²SCAN+rVV10 was typically 35 to 45% narrower than by G₀W₀ in our tests."], "structure": {"cell": {"a": 7.201, "b": 13.183, "c": 12.088, "beta": 106.04}, "sites": [["C", "4a", 0, 0.0715, 0], ["C", "4a", 0.1955, 0.2245, -0.0009], ["C", "4a", 0.2422, 0.1255, 0.1767], ["H", "4a", -0.0011, 0.2035, 0.0905], ["H", "4a", 0.108, 0.0239, 0.9779], ["H", "4a", 0.086, 0.2525, 0.9243], ["H", "4a", 0.1154, 0.2843, 0.3614], ["H", "4a", 0.1656, 0.0843, 0.2284], ["H", "4a", 0.1934, 0.4894, 0.7388], ["H", "4a", 0.2549, 0.1323, 0.7138], ["H", "4a", 0.2671, 0.2871, 0.0525], ["H", "4a", 0.3008, 0.1784, 0.9726], ["H", "4a", 0.3139, 0.192, 0.2223], ["H", "4a", 0.3474, 0.0766, 0.1537], ["H", "4a", 0.3984, 0.4002, 0.4222], ["H", "4a", 0.4244, 0.4702, 0.5518], ["H", "4a", 0.502, 0.0634, 0.5456], ["N", "4a", 0.1007, 0.1594, 0.0683], ["Cl", "4a", 0.0385, 0.3665, 0.2087], ["Cl", "4a", 0.0729, 0.1279, 0.7177], ["Cl", "4a", 0.1668, 0.2306, 0.4573], ["Cl", "4a", 0.2754, 0.3998, 0.7529], ["Cl", "4a", 0.4905, 0.011, 0.4515]], "relaxed_in": "r²SCAN+rVV10", "starting_structure": "a calculated one from the Materials Project"}, "values": {"mean_charges_e": {"C": 0.25, "H": 0.19, "N": -1.08, "Cl": -0.46}, "charges_of_unlike_sites_e": {"H1": 0.46, "H2": 0.08, "H3": 0.07, "H4": 0.37, "H5": 0.09, "H6": 0.36, "H7": 0.38, "H8": 0.08, "H9": 0.08, "H10": 0.08, "H11": 0.07, "H12": 0.07, "H13": 0.09, "H14": 0.36, "Cl1": -0.67, "Cl2": -0.43, "Cl3": -0.41, "Cl4": -0.4, "Cl5": -0.4}, "mean_basin_volumes_Å3": {"C": 9.4, "H": 5.2, "N": 8.6, "Cl": 33.0}}, "ground_state": {"method": "r²SCAN+rVV10", "program": "our DFT code", "energy_above_hull_meV_per_atom": 50, "magnetic_order": "none"}, "run_times": {"this_property": ["Our DFT code, r²SCAN+rVV10 single point with Bader charges (46 atoms, 75 k-points): 26 s on 16 vCPUs (AMD EPYC)."]}}